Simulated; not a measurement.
{"what": "the Si 2p and O 1s XPS lines at a defect", "defect": "a dangling bond on Si, backed by three Si (a centre of the Pb family)", "place": "0.8 Å into the Si from interface 1, Si(110) under nitrided SiO₂", "stack": "nitrided SiO₂ on Si(110)", "series": ["XPS lines: the dangling bonds of one stack, in a stack of nitrided SiO₂ on Si(110)", "XPS lines: the dangling bond left at site 121 in a stack of nitrided SiO₂ on Si(110), and in stacks of the same bonding, by the channel's share of Ge"], "model": "The clean cell has 235 atoms and is 10.9 × 11.5 Å in the plane. It repeats 19 Å of Si and 13 Å of amorphous SiO₂, with no vacuum. In the plane the Si has r²SCAN's lattice constant (a = 5.444 Å). The film is one small, fully bonded network of about 2.3 g/cm³, which stands in for the glass. It has five N atoms near interface 1 and three near interface 2, but its band edges and permittivity are taken as the pure oxide's. The channel's atoms with one, two and three bonds to O or N number 11, 0 and 0 at interface 1, and 10, 0 and 1 at interface 2. The cell is one of 48 networks that were annealed by switching bonds under a model of springs, with four H atoms on chosen sorts of site. The learned potential PET-MAD relaxed the lowest, and r²SCAN chose among eight for a low energy, a clean gap, a small field in the channel and a usual density. The cell was aged until 47 anneals and pushes with PET-MAD proposed nothing that r²SCAN put 0.01 eV lower. r²SCAN then relaxed its atoms and its period. A real interface has many local structures, and this is only one.", "method": "XPS binding energies by ΔSCF in VASP 6.6.1, with plane waves to 420 eV and PAW potentials, in the screened hybrid HSE06, the meta-GGA r²SCAN and the GGA PBEsol, each self-consistent. A binding energy is the total energy with one core electron taken from one atom, less the ground state's, with the atoms held. The valence electrons relax about the hole. The hole is spherical and has no spin, and the other core electrons are frozen, so there are no multiplets, spin–orbit splittings, satellites or widths. The structures were relaxed beforehand in our DFT code's HSE06. The runs have the one k-point (¼, ¼, ¼). The electron leaves the cell, and the hole's periodic images are removed by this study's own solution of Komsa and Pasquarello's model, with the layers' calculated optical permittivities. That leaves a lone hole at its nearest interface, with the thick layer on each side going on for ever, and with any layer of under 8.5 Å between them as it is. No layer has free carriers. The defect has the lowest form that a search found near its site, from starts that were built by rule or proposed by learned potentials. It's named as it was built, and its bonds show what it became. Only a few of the added and near atoms have a hole. Most near ones were picked for a bond to an added atom or for the largest change of their potential in our DFT code, so they aren't typical. Each charge has the spin that a search for lower electronic states found in our DFT code, and keeps it with the hole. Of the charges that stayed at the defect, those given are up to three that HSE06 has lowest as the Fermi level crosses the gap of Si, with the one at its top, and the neutral one of a bare O vacancy. None under −4 was tried, and those over +4 only for some impurities and added protons. The defect's own images are removed by that model too, with static permittivities, and its cell is lined up with the clean stack at the far atoms. The PAW files are H, N, O and Si_GW. VASP's warning from BRMIX comes once, as a charged cell's run starts from neutral atoms' densities, and is harmless there. Where mixing didn't settle, a run went on by direct minimisation, and any error from FEXCP is that first try's.", "known_errors": "Against measurements, this study's HSE06 values (r²SCAN's at metals) were off on average by 0.32 eV (28.4%) in 55 shifts of atoms at interfaces or defects (with the right sign in 50 of the 51 of 0.3 eV or more), 0.33 eV (12.1%) in 16 shifts between layers (with the right sign in 16 of the 16 of 0.3 eV or more) and 0.42 eV (42% of a typical shift of 1 eV) in 38 lines counted from another element's or from a metal's Fermi level. Our marks are 25% with nine right signs in ten for each of the first two groups, and 0.5 eV for the third. By those, the first misses. Without GeO₂'s values, whose miss led us to change Ge's PAW file, the first group was 0.29 eV (26.6%) off, and the first misses. 49 more measured values have no calculated one. A measured peak's assignment to a bonding is itself often inferred, and some were measured on another shell, as Ga's and Ge's 3d. Of the shifts in the first two groups, Si's 36 were 0.20 eV (10.8%) off; O's 12 were 0.50 eV (32.1%) off. As a test of the frozen core, HSE06's shifts between gas molecules were set against all-electron ΔSCF in PySCF: Si 2p was, on average over 5 shifts, 0.26 eV (12%) too large; O 1s was, on average over 15 shifts, 0.02 eV (1%) off. In r²SCAN, a cell of twice the area moved six shifts in three clean stacks by up to 0.04 eV (4% of a shift of 1 eV), and a 4 × 4 mesh of k-points by up to 0.01. A shift between two layers includes this model's interface dipole. Its error can only be judged from the band offsets, which have the functional's own error too. Over this study's defects the size checks average 0.02, 0.03 and 0.07 eV at charges 0, ±1 and ±2 (about 9, 3 and 6% of the initial-state changes), though far-reaching forms have none. At ±3 and ±4, where few have one, the correction for the defect's images averages 0.4 eV (25%). No higher charge has one, so those are the least sure. ", "notes": ["An unpaired electron splits the lines of the atoms that it lies on, and the values are of the mean.", "No value is given where it wasn't run, as r²SCAN's hole had drawn electrons into an empty level. That is so in HSE06 for Si112 in charge +1 and Si112 in charge 0.", "No value is given where the hole pulls an empty level under the filled ones, and draws electrons into it, which sudden photoemission need not do. That is so in r²SCAN and PBEsol for Si112 in charge +1 and Si112 in charge 0.", "No value is given where the far atoms' levels don't move as a lone hole would move them, so that its images can't be removed. That is so in r²SCAN and PBEsol for O196 in charge +1."], "conventions": "A shift is positive where the binding energy is higher, and counts from a layer's mean line in the clean stack: Si 2p from that of the Si and O 1s from that of the amorphous SiO₂. A mean line is that of the layer's regular inner atoms, with their mean initial state and the mean screening of up to three of them. A shift's initial-state part is that of the core's Kohn–Sham level in the ground state, and its final-state part is the rest, which comes from how the hole is screened. Each binding energy is calculated as a difference from the same line in a gas, and put on an absolute scale by the measured Si 2p at 107.3 eV in SiH₄ (as given in Ozaki, arXiv:1607.05544, 2016) and O 1s at 539.9 eV in H₂O (as given in Huang, J. Chem. Theory Comput., 20, 7990, 2024). A shift uses no measured value. The valence edge of Si is its bulk's, at the layer's middle in the clean stack, in each functional's own bands, and a crystal's includes spin–orbit coupling. Its distance from this cell's last filled level is our DFT code's, with r²SCAN's for PBEsol. A measurement from the Fermi level is higher by that level's height over the edge. An IAO charge is an atom's charge in our DFT code's intrinsic atomic orbitals, in HSE06, without the hole. Atoms keep their numbers in the clean stack. A depth counts from the plane that divides two layers, which an interface's own atoms can lie on either side of. Both interfaces are Si(110) under nitrided SiO₂. Added atoms follow the last. A change is an atom's binding energy with the defect, less its own in the clean stack. Places in Å count from the defect's centre, with z across the layers. A size check is what a cell of twice the area, relaxed again, would add to a line's initial-state part, going by the potential at that atom in our DFT code's HSE06. The values don't include it.", "mean_lines_of_the_clean_stack": [{"line": "Si 2p", "layer": "Si", "inner_atoms": 72, "of_which_a_hole_counts_in_the_mean": 1, "shift_eV": "the zero", "Si 2p binding energy from the valence edge of Si, eV": {"HSE06": 99.13, "r²SCAN": 99.26, "PBEsol": 99.58}, "standard_deviation_of_their_initial_state_shifts_in_PBEsol_eV": 0.04, "slope_of_the_layer's_initial_state_shifts_along_z_in_PBEsol_eV_per_nm": -0.01, "part of the line that is screening by the other layers, in the continuum model, eV": 0.03}, {"line": "Si 2p", "layer": "amorphous SiO₂", "inner_atoms": 16, "of_which_a_hole_counts_in_the_mean": 3, "shift_eV": {"HSE06": 3.9, "r²SCAN": 4.03, "PBEsol": 3.66}, "Si 2p binding energy from the valence edge of Si, eV": {"HSE06": 103.03, "r²SCAN": 103.29, "PBEsol": 103.23}, "standard_deviation_of_their_initial_state_shifts_in_PBEsol_eV": 0.15, "slope_of_the_layer's_initial_state_shifts_along_z_in_PBEsol_eV_per_nm": 0.06, "part of the line that is screening by the other layers, in the continuum model, eV": -0.21}, {"line": "O 1s", "layer": "amorphous SiO₂", "inner_atoms": 34, "of_which_a_hole_counts_in_the_mean": 3, "shift_eV": "the zero", "O 1s binding energy from the valence edge of Si, eV": {"HSE06": 531.99, "r²SCAN": 532.32, "PBEsol": 532.49}, "standard_deviation_of_their_initial_state_shifts_in_PBEsol_eV": 0.14, "slope_of_the_layer's_initial_state_shifts_along_z_in_PBEsol_eV_per_nm": 0.06, "part of the line that is screening by the other layers, in the continuum model, eV": -0.21}], "the_same_atoms_in_the_clean_stack": [{"atom": "Si112", "place": "0.7 Å into the Si from interface 1", "bonds_angstrom": {"H121": 1.489, "Si109": 2.339, "Si101": 2.341, "Si119": 2.365}, "iao_charge": 0.01, "Si 2p shift, eV": {"HSE06": -0.06, "r²SCAN": -0.03, "PBEsol": -0.09}, "parts_of_PBEsol's_shift_eV": {"initial_state": -0.41, "final_state": 0.32}}, {"atom": "O196", "place": "0.7 Å into the amorphous SiO₂ from interface 1", "bonds_angstrom": {"Si154": 1.61, "Si109": 1.643}, "bond_angles_degrees": [160], "iao_charge": -0.9, "O 1s shift, eV": {"HSE06": -0.87, "r²SCAN": -0.89, "PBEsol": -0.89}, "parts_of_PBEsol's_shift_eV": {"initial_state": 0.08, "final_state": -0.97}}], "with_the_defect": [{"charge": "+1", "net_spin_moment_mu_B": 0, "Fermi levels at which our DFT code's HSE06 has it lowest of the charges that stayed at the defect, in eV over the valence edge of Si where that layer comes nearest, in a gap of 1.13 eV": [0.0, 0.1], "place": "1.1 Å into the Si from interface 1", "atoms_with_a_hole": [{"atom": "Si112", "which": "0.0 Å from the defect's centre", "place": "1.1 Å into the Si from interface 1", "bonds_angstrom": {"Si101": 2.301, "Si109": 2.314, "Si119": 2.331}, "bond_angles_degrees": [117, 118, 119], "iao_charge": 0.13, "size_check_eV": 0.03}, {"atom": "O196", "which": "3.1 Å from the defect's centre", "place": "0.7 Å into the amorphous SiO₂ from interface 1", "bonds_angstrom": {"Si154": 1.619, "Si109": 1.625}, "bond_angles_degrees": [163], "iao_charge": -0.9, "O 1s shift, eV": {"HSE06": -0.41}, "change_eV": {"HSE06": 0.47}, "size_check_eV": 0.0}], "near_atoms_angstrom": {"Si112": [0.0, 0.0, 0.0], "Si101": [-1.67, -0.08, -1.58], "Si109": [1.08, -1.97, 0.54], "Si119": [1.2, 1.98, 0.26], "O196": [2.02, -1.6, 1.81], "O222": [2.26, 2.1, 1.51], "Si100": [2.4, -1.96, -1.5], "Si89": [-0.26, -0.08, -3.51], "Si97": [2.46, 1.88, -1.7], "Si102": [-2.97, -2.05, -1.33], "Si98": [-2.99, 1.86, -1.61], "Si117": [-0.14, 3.88, 0.28], "Si99": [3.76, -0.04, -1.49], "Si118": [-0.1, -4.06, 0.57], "Si85": [1.05, 1.87, -3.53], "Si91": [1.11, -1.98, -3.45], "O231": [-3.22, 2.13, 1.5]}, "PBEsol's initial-state changes of the near atoms' lines, with no hole, eV": {"Si112 2p": 1.18, "Si101 2p": 0.5, "Si109 2p": 0.58, "Si119 2p": 0.57, "O196 1s": 0.44, "O222 1s": 0.44, "Si100 2p": 0.46, "Si89 2p": 0.41, "Si97 2p": 0.44, "Si102 2p": 0.31, "Si98 2p": 0.35, "Si117 2p": 0.44, "Si99 2p": 0.29, "Si118 2p": 0.4, "Si85 2p": 0.32, "Si91 2p": 0.3, "O231 1s": 0.27}}, {"charge": "0", "net_spin_moment_mu_B": 1, "hirshfeld_spins_in_dft's_HSE06": {"Si112": 0.57}, "Fermi levels at which our DFT code's HSE06 has it lowest of the charges that stayed at the defect, in eV over the valence edge of Si where that layer comes nearest, in a gap of 1.13 eV": [0.1, 0.96], "place": "0.8 Å into the Si from interface 1", "atoms_with_a_hole": [{"atom": "Si112", "which": "0.0 Å from the defect's centre", "place": "0.8 Å into the Si from interface 1", "bonds_angstrom": {"Si101": 2.321, "Si109": 2.326, "Si119": 2.346}, "bond_angles_degrees": [111, 112, 112], "iao_charge": -0.1, "size_check_eV": 0.0}, {"atom": "O196", "which": "3.1 Å from the defect's centre", "place": "0.7 Å into the amorphous SiO₂ from interface 1", "bonds_angstrom": {"Si154": 1.61, "Si109": 1.64}, "bond_angles_degrees": [161], "iao_charge": -0.9, "O 1s shift, eV": {"HSE06": -0.87, "r²SCAN": -0.9, "PBEsol": -0.91}, "parts_of_PBEsol's_shift_eV": {"initial_state": 0.07, "final_state": -0.98}, "change_eV": {"HSE06": 0.0, "r²SCAN": -0.01, "PBEsol": -0.02}, "parts_of_PBEsol's_change_eV": {"initial_state": 0.0, "final_state": -0.02}, "size_check_eV": 0.0}], "near_atoms_angstrom": {"Si112": [0.0, 0.0, 0.0], "Si101": [-1.42, -0.09, -1.84], "Si109": [1.26, -1.94, 0.2], "Si119": [1.37, 1.91, -0.05], "O196": [2.23, -1.63, 1.48], "O222": [2.45, 2.09, 1.19], "Si100": [2.61, -2.01, -1.79], "Si89": [-0.07, -0.1, -3.78], "Si97": [2.65, 1.86, -1.98], "Si102": [-2.75, -2.05, -1.64], "Si98": [-2.77, 1.82, -1.92], "Si117": [0.08, 3.83, -0.05], "O231": [-3.03, 2.12, 1.19], "O216": [2.43, 0.47, 3.16], "Si118": [0.12, -4.05, 0.26], "Si154": [3.18, -0.83, 2.51], "Si153": [2.57, 2.04, 2.81]}, "PBEsol's initial-state changes of the near atoms' lines, with no hole, eV": {"Si112 2p": 0.15, "Si101 2p": 0.01, "Si109 2p": 0.04, "Si119 2p": 0.03, "O196 1s": 0.0, "O222 1s": 0.01, "Si100 2p": 0.02, "Si89 2p": 0.0, "Si97 2p": 0.02, "Si102 2p": -0.01, "Si98 2p": 0.0, "Si117 2p": 0.01, "O231 1s": 0.0, "O216 1s": -0.01, "Si118 2p": 0.01, "Si154 2p": 0.0, "Si153 2p": 0.0}}, {"charge": "−1", "net_spin_moment_mu_B": 0, "Fermi levels at which our DFT code's HSE06 has it lowest of the charges that stayed at the defect, in eV over the valence edge of Si where that layer comes nearest, in a gap of 1.13 eV": [0.97, 1.13], "place": "0.4 Å into the Si from interface 1", "atoms_with_a_hole": [{"atom": "Si112", "which": "0.0 Å from the defect's centre", "place": "0.4 Å into the Si from interface 1", "bonds_angstrom": {"Si109": 2.343, "Si101": 2.347, "Si119": 2.373}, "bond_angles_degrees": [100, 100, 100], "iao_charge": -0.34, "Si 2p shift, eV": {"HSE06": -1.6, "r²SCAN": -1.55, "PBEsol": -1.38}, "parts_of_PBEsol's_shift_eV": {"initial_state": -1.42, "final_state": 0.04}, "change_eV": {"HSE06": -1.55, "r²SCAN": -1.52, "PBEsol": -1.29}, "parts_of_PBEsol's_change_eV": {"initial_state": -1.01, "final_state": -0.28}, "size_check_eV": 0.01}, {"atom": "O196", "which": "3.2 Å from the defect's centre", "place": "0.7 Å into the amorphous SiO₂ from interface 1", "bonds_angstrom": {"Si154": 1.602, "Si109": 1.658}, "bond_angles_degrees": [158], "iao_charge": -0.91, "O 1s shift, eV": {"HSE06": -1.47, "r²SCAN": -1.45, "PBEsol": -1.38}, "parts_of_PBEsol's_shift_eV": {"initial_state": -0.41, "final_state": -0.97}, "change_eV": {"HSE06": -0.59, "r²SCAN": -0.57, "PBEsol": -0.49}, "parts_of_PBEsol's_change_eV": {"initial_state": -0.49, "final_state": 0.0}, "size_check_eV": 0.0}], "near_atoms_angstrom": {"Si112": [0.0, 0.0, 0.0], "Si109": [1.43, -1.85, -0.18], "Si101": [-1.08, -0.1, -2.08], "Si119": [1.53, 1.77, -0.4], "O196": [2.48, -1.63, 1.09], "O222": [2.66, 2.05, 0.81], "O231": [-2.82, 2.14, 0.82], "Si102": [-2.47, -2.03, -2.0], "Si98": [-2.5, 1.77, -2.28], "Si117": [0.34, 3.77, -0.43], "O216": [2.67, 0.45, 2.81], "Si118": [0.39, -4.02, -0.11], "O193": [-0.88, -0.98, 3.84], "O211": [-1.81, 1.69, 3.23], "Si100": [2.83, -2.02, -2.13], "O168": [-3.52, -1.52, 1.4], "Si89": [0.16, -0.12, -4.1]}, "PBEsol's initial-state changes of the near atoms' lines, with no hole, eV": {"Si112 2p": -1.01, "Si109 2p": -0.54, "Si101 2p": -0.48, "Si119 2p": -0.52, "O196 1s": -0.49, "O222 1s": -0.46, "O231 1s": -0.33, "Si102 2p": -0.35, "Si98 2p": -0.36, "Si117 2p": -0.39, "O216 1s": -0.41, "Si118 2p": -0.38, "O193 1s": -0.3, "O211 1s": -0.33, "Si100 2p": -0.4, "O168 1s": -0.34, "Si89 2p": -0.41}}], "agreement_of_the_functionals_on_the_changes": {"margin": 0.1, "all methods": {"on_each_atom's_sign": {"agree": 2, "disagree": 0, "too_close_to_tell": 1}, "on_each_pair's_order": {"agree": 3, "disagree": 0}}, "r²SCAN against HSE06": {"on_each_atom's_sign": {"agree": 2, "disagree": 0, "too_close_to_tell": 1}, "on_each_pair's_order": {"agree": 3, "disagree": 0}, "mean_difference": 0.0133, "mean_absolute_difference_as_percent_of_the_mean_size": 2.8, "mean_absolute_difference_in_changes_between_atoms_as_percent_of_their_mean_size": 2.6}, "PBEsol against HSE06": {"on_each_atom's_sign": {"agree": 2, "disagree": 0, "too_close_to_tell": 1}, "on_each_pair's_order": {"agree": 3, "disagree": 0}, "mean_difference": 0.113, "mean_absolute_difference_as_percent_of_the_mean_size": 17.8, "mean_absolute_difference_in_changes_between_atoms_as_percent_of_their_mean_size": 18.1}}, "median minutes for one hole on 32 CPUs, with each functional starting from the last one's orbitals": {"PBEsol": 3.1, "r²SCAN": 4.3, "HSE06": 15.7}, "run_times": ["single points of the ground state in VASP, in PBEsol, then r²SCAN, then HSE06, 4 runs (234 to 235 atoms): 1,359 to 3,490 s each on 32 vCPUs (AMD EPYC, Intel Xeon).", "single points with a core hole in VASP, in PBEsol, then r²SCAN, then HSE06, 13 runs (234 to 235 atoms): 1,020 to 2,352 s each on 32 vCPUs (AMD EPYC, Intel Xeon).", "single points with a core hole in VASP, in PBEsol, then r²SCAN, 2 runs (234 atoms): 571 to 955 s each on 32 vCPUs (AMD EPYC)."]}